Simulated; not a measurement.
{"formula": "Y5PdSe4", "space_group": "C2/m", "property": "Bader charges", "method": {"name": "r²SCAN, with Bader's analysis of the density", "program": "our DFT code", "known_error": "In our tests on over 100 crystals, our DFT code's and VASP's mean charges of an element differed by 0.01 e in the median, and by about 0.3 e at most, in perchlorates, where our DFT code's match a calculation with all the electrons."}, "notes": ["A Bader charge is not an oxidation state: in a salt it's usually smaller, and in an alloy it also counts how the atoms share the space.", "Our own script averages the atoms' charges, and gives any maximum of the density on a bond between two like atoms of a non-metal or metalloid to those atoms.", "Electrons between the atoms, as in an electride, count as an atom's unless the density has a maximum there."], "values": {"mean_charges_e": {"Y": 1.73, "Pd": -2.3, "Se": -1.59}, "mean_basin_volumes_Å3": {"Y": 16.1, "Pd": 34.4, "Se": 31.9}}, "structure": {"cell": {"a": 13.757, "b": 4.018, "c": 10.121, "beta": 119.97}, "sites": [["Y", "2a", 0, 0, 0], ["Y", "4i", 0.1957, 0, 0.7922], ["Y", "4i", 0.407, 0, 0.5958], ["Pd", "2c", 0, 0, 0.5], ["Se", "4i", 0.1963, 0, 0.2993], ["Se", "4i", 0.3957, 0, 0.0912]], "relaxed_in": "r²SCAN", "starting_structure": "a calculated one from the Alexandria database"}, "ground_state": {"method": "r²SCAN", "program": "our DFT code", "energy_above_hull_meV_per_atom": 16, "magnetic_order": "none"}, "run_times": {"this_property": ["Our DFT code, r²SCAN single point with Bader charges (10 atoms, 400 k-points): 15 s on 16 vCPUs (AMD EPYC)."]}}